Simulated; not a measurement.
{"material": "amorphous P₀.₇Mg₀.₃O₂.₀₅ on Si", "family": "amorphous insulators on silicon, germanium and other cubic channels", "design": {"channel": "Si", "host": "P", "guest": "Mg", "share": 0.3, "nitrogen": 0}, "what": "one cell of amorphous P₀.₇Mg₀.₃O₂.₀₅", "formula": "Mg11O76P26", "method": "Quenched from the melt with the learned potential PET-MAD, which also gave the vibrations, and relaxed with its cell in r²SCAN (our DFT code). The gap with vibrations is from one snapshot, so its difference from the gap at rest is noisy. A gap is at Γ. It passes over one filled level for every 20 anions, and up to as many empty ones that are spread over fewer than ten atoms. The optical permittivity is from r²SCAN in VASP.", "check_against_measurements": {"summary": "This method failed its check, against internal photoemission from one group on 12 channels and photoemission from seven groups on silicon. Between channels, a change in the insulator's conduction edge over the channel's valence edge was 0.68 eV off (root mean square), where 0.5 was allowed and predicting no change gives 0.70. A change of insulator was 0.69 eV off for electrons, against 0.64, and 0.87 for holes, against 0.92. Without silica, both were about twice as far off as predicting no change. Against internal photoemission, the conduction edges of insulators other than silica lay 0.5 eV too low on silicon, on average, and 0.5 eV too high on germanium. Barriers for holes were 0.7 eV too high on average, and Al₂O₃'s and HfO₂'s on silicon 0.9 to 2.3 eV too high. Nine of the alloy channels weren't compared, SiGe among them. The channel's gap, which the barrier for electrons subtracts, is unchecked, as are the density, the permittivity and the bonds.", "properties": {}}, "caveats": ["By our own rule, a cell is partly crystallised if its cations' strongest Bragg peak is over half a perfect crystal's. Glassy ones have 0.15 to 0.4 of it, and some lie between.", "The hybrid's gaps of these glasses can miss those of real films by about 2 eV either way. Silica's is 9.9 eV against a measured 8.9 (Afanas'ev and Stesmans, 2000)."], "quench_ps": 14.1, "partly_crystallised": false, "density_g_cm3": 1.941, "optical_permittivity_zz": 1.937, "gap_ev": {"r2scan": 5.303, "hse06": 6.361, "dielectric_dependent_pbe0": 9.859, "dielectric_dependent_pbe0_with_vibrations": 9.462}, "cations": {"Mg": {"anions_around": 4.545, "median_bond_angstrom": 1.99}, "P": {"anions_around": 4.0, "median_bond_angstrom": 1.557}}, "largest_force_left_ev_angstrom": 0.066, "structure_from_learned_potential": {"lattice_angstrom": [[12.525, 0.0, 0.0], [0.0, 12.525, 0.0], [0.0, 0.0, 12.525]], "sites_fractional": [["O", 0.1505, 0.9341, 0.5017], ["Mg", 0.4487, 0.3225, 0.859], ["P", 0.8376, 0.9563, 0.3413], ["O", 0.6215, 0.7239, 0.5757], ["O", 0.6629, 0.2152, 0.0196], ["O", 0.2895, 0.9446, 0.6504], ["P", 0.463, 0.9848, 0.4296], ["O", 0.279, 0.6229, 0.2106], ["O", 0.0505, 0.7561, 0.3054], ["P", 0.6895, 0.279, 0.9106], ["O", 0.8757, 0.1711, 0.4557], ["O", 0.1615, 0.5875, 0.4337], ["P", 0.494, 0.5382, 0.0347], ["P", 0.0672, 0.1794, 0.9303], ["P", 0.262, 0.9118, 0.5404], ["O", 0.1197, 0.2264, 0.8258], ["O", 0.7357, 0.2054, 0.8303], ["O", 0.923, 0.4762, 0.8472], ["O", 0.5467, 0.1166, 0.1506], ["O", 0.4324, 0.46, 0.9764], ["O", 0.808, 0.7363, 0.4958], ["O", 0.4094, 0.994, 0.8321], ["P", 0.156, 0.5443, 0.5444], ["O", 0.7948, 0.561, 0.973], ["O", 0.5184, 0.8809, 0.4468], ["O", 0.6213, 0.2829, 0.6394], ["O", 0.6658, 0.6798, 0.362], ["O", 0.1296, 0.4244, 0.7879], ["P", 0.4536, 0.7675, 0.0153], ["P", 0.1959, 0.3263, 0.7956], ["O", 0.0565, 0.2485, 0.0217], ["O", 0.4687, 0.0096, 0.3046], ["O", 0.503, 0.1721, 0.7948], ["P", 0.7433, 0.4982, 0.6718], ["Mg", 0.7196, 0.9045, 0.7826], ["O", 0.2436, 0.6015, 0.6146], ["O", 0.7502, 0.8891, 0.0534], ["P", 0.148, 0.3111, 0.5781], ["P", 0.8137, 0.4697, 0.888], ["O", 0.8777, 0.9815, 0.2319], ["Mg", 0.149, 0.6177, 0.2884], ["Mg", 0.0555, 0.8688, 0.4088], ["O", 0.7509, 0.0321, 0.3841], ["O", 0.0334, 0.3253, 0.6181], ["O", 0.3821, 0.8113, 0.9364], ["O", 0.4603, 0.2377, 0.0072], ["O", 0.6818, 0.2134, 0.4194], ["Mg", 0.9888, 0.181, 0.5524], ["O", 0.9556, 0.1375, 0.8838], ["O", 0.3435, 0.0966, 0.1726], ["P", 0.094, 0.9527, 0.915], ["Mg", 0.531, 0.2326, 0.4407], ["O", 0.5494, 0.0609, 0.9597], ["O", 0.601, 0.3516, 0.8842], ["O", 0.1868, 0.8856, 0.8886], ["Mg", 0.8997, 0.9042, 0.0993], ["Mg", 0.5281, 0.7225, 0.446], ["O", 0.4215, 0.654, 0.5395], ["P", 0.7355, 0.7295, 0.603], ["P", 0.9632, 0.6949, 0.2396], ["O", 0.6169, 0.5128, 0.0435], ["P", 0.7601, 0.1374, 0.4675], ["O", 0.1326, 0.0713, 0.9471], ["O", 0.6331, 0.482, 0.6235], ["O", 0.4049, 0.7527, 0.1292], ["O", 0.0522, 0.5512, 0.6017], ["O", 0.4928, 0.082, 0.4914], ["O", 0.7694, 0.5392, 0.1753], ["O", 0.733, 0.0932, 0.5767], ["O", 0.9225, 0.9342, 0.423], ["O", 0.2722, 0.7835, 0.5281], ["P", 0.4393, 0.1169, 0.2351], ["P", 0.5448, 0.1616, 0.0354], ["O", 0.4977, 0.3707, 0.5128], ["O", 0.2251, 0.2875, 0.6752], ["O", 0.8679, 0.6713, 0.3256], ["O", 0.8361, 0.4306, 0.6459], ["O", 0.8353, 0.9994, 0.8092], ["P", 0.7707, 0.7307, 0.3755], ["O", 0.6939, 0.6972, 0.0723], ["Mg", 0.9914, 0.4495, 0.7063], ["Mg", 0.6569, 0.1494, 0.7013], ["O", 0.9546, 0.1076, 0.6826], ["P", 0.3312, 0.6952, 0.6034], ["O", 0.7863, 0.3624, 0.9454], ["P", 0.3933, 0.6545, 0.2126], ["O", 0.345, 0.7403, 0.7123], ["O", 0.1932, 0.4211, 0.5333], ["O", 0.4938, 0.6526, 0.9799], ["O", 0.469, 0.3976, 0.714], ["P", 0.9372, 0.0549, 0.7867], ["O", 0.7766, 0.8143, 0.6741], ["O", 0.2934, 0.3216, 0.8603], ["P", 0.6804, 0.8071, 0.0057], ["O", 0.3361, 0.9606, 0.4496], ["O", 0.7676, 0.8463, 0.3292], ["O", 0.7271, 0.4973, 0.8007], ["O", 0.1447, 0.2208, 0.5011], ["O", 0.0146, 0.5897, 0.2147], ["O", 0.0148, 0.9181, 0.9978], ["O", 0.458, 0.2119, 0.3048], ["Mg", 0.3177, 0.8749, 0.7966], ["O", 0.6043, 0.0072, 0.7745], ["O", 0.9163, 0.759, 0.1513], ["P", 0.5081, 0.058, 0.8334], ["O", 0.0335, 0.9731, 0.8039], ["O", 0.5584, 0.8332, 0.0381], ["O", 0.4449, 0.6824, 0.3135], ["P", 0.5433, 0.3729, 0.6241], ["O", 0.7761, 0.6182, 0.6517], ["O", 0.6864, 0.7894, 0.8885], ["P", 0.7234, 0.5756, 0.0765], ["O", 0.4612, 0.5615, 0.1539]]}, "structure_after_r2scan": {"lattice_angstrom": [[12.838, -0.274, 0.292], [-0.274, 12.423, -0.034], [0.292, -0.034, 12.291]], "sites_fractional": [["O", 0.1655, 0.9227, 0.4869], ["Mg", 0.4488, 0.3226, 0.858], ["P", 0.8541, 0.9655, 0.335], ["O", 0.6248, 0.7027, 0.5791], ["O", 0.6548, 0.2163, 0.01], ["O", 0.2732, 0.9387, 0.6559], ["P", 0.4773, 0.9819, 0.4406], ["O", 0.2765, 0.615, 0.2441], ["O", 0.0454, 0.7622, 0.2927], ["P", 0.6854, 0.2861, 0.9026], ["O", 0.8859, 0.1877, 0.4422], ["O", 0.132, 0.6142, 0.4466], ["P", 0.4841, 0.5376, 0.0327], ["P", 0.0748, 0.1696, 0.9157], ["P", 0.2667, 0.9075, 0.5401], ["O", 0.139, 0.2088, 0.8096], ["O", 0.7361, 0.218, 0.8177], ["O", 0.9206, 0.493, 0.8622], ["O", 0.5452, 0.1204, 0.1519], ["O", 0.429, 0.4582, 0.9682], ["O", 0.8054, 0.7511, 0.4951], ["O", 0.4134, 0.9875, 0.8205], ["P", 0.1422, 0.5561, 0.5511], ["O", 0.7855, 0.57, 0.9884], ["O", 0.5229, 0.8753, 0.4576], ["O", 0.6031, 0.2714, 0.6172], ["O", 0.6695, 0.6907, 0.3594], ["O", 0.1237, 0.4111, 0.8037], ["P", 0.4458, 0.7678, 0.0222], ["P", 0.1996, 0.3247, 0.7889], ["O", 0.0653, 0.2437, 0.0059], ["O", 0.4863, 0.0068, 0.313], ["O", 0.5081, 0.1706, 0.7952], ["P", 0.7532, 0.496, 0.6771], ["Mg", 0.7156, 0.9044, 0.7887], ["O", 0.2394, 0.6024, 0.612], ["O", 0.7384, 0.8917, 0.0723], ["P", 0.1425, 0.3212, 0.5699], ["P", 0.8102, 0.4838, 0.8978], ["O", 0.8958, 0.99, 0.2222], ["Mg", 0.1344, 0.617, 0.2928], ["Mg", 0.0609, 0.8763, 0.3975], ["O", 0.7671, 0.0372, 0.3789], ["O", 0.0328, 0.3228, 0.6234], ["O", 0.3831, 0.8155, 0.9424], ["O", 0.4575, 0.2371, 0.0103], ["O", 0.6965, 0.2177, 0.4076], ["Mg", 0.9917, 0.1807, 0.5417], ["O", 0.9657, 0.1317, 0.8673], ["O", 0.3501, 0.0876, 0.1986], ["P", 0.0861, 0.9397, 0.9055], ["Mg", 0.5508, 0.2351, 0.451], ["O", 0.537, 0.0571, 0.9613], ["O", 0.6005, 0.3557, 0.876], ["O", 0.1768, 0.8729, 0.8834], ["Mg", 0.8906, 0.8967, 0.0958], ["Mg", 0.5336, 0.7161, 0.4486], ["O", 0.4216, 0.6472, 0.5419], ["P", 0.7349, 0.7217, 0.604], ["P", 0.9601, 0.6935, 0.2331], ["O", 0.603, 0.5155, 0.0429], ["P", 0.773, 0.1482, 0.4576], ["O", 0.1273, 0.0591, 0.9387], ["O", 0.6481, 0.4708, 0.6308], ["O", 0.3855, 0.7437, 0.1329], ["O", 0.0499, 0.5529, 0.6282], ["O", 0.514, 0.0781, 0.5033], ["O", 0.7367, 0.5362, 0.1901], ["O", 0.7461, 0.1072, 0.5715], ["O", 0.9356, 0.9494, 0.4169], ["O", 0.287, 0.7816, 0.5244], ["P", 0.4482, 0.113, 0.2501], ["P", 0.5387, 0.1623, 0.0344], ["O", 0.5119, 0.3885, 0.5032], ["O", 0.226, 0.3098, 0.6593], ["O", 0.8665, 0.6707, 0.3262], ["O", 0.8405, 0.4233, 0.6627], ["O", 0.8396, 0.9925, 0.8055], ["P", 0.7748, 0.7374, 0.373], ["O", 0.6758, 0.6991, 0.0879], ["Mg", 0.9921, 0.441, 0.7267], ["Mg", 0.656, 0.1531, 0.6931], ["O", 0.9644, 0.0879, 0.6645], ["P", 0.3324, 0.6932, 0.6032], ["O", 0.776, 0.3716, 0.9473], ["P", 0.3874, 0.6492, 0.2232], ["O", 0.3432, 0.7379, 0.7146], ["O", 0.1737, 0.4352, 0.5169], ["O", 0.4873, 0.655, 0.9817], ["O", 0.4738, 0.3979, 0.7116], ["P", 0.9434, 0.0426, 0.7745], ["O", 0.7668, 0.8038, 0.6845], ["O", 0.2972, 0.325, 0.846], ["P", 0.6679, 0.8103, 0.0225], ["O", 0.3517, 0.9663, 0.4617], ["O", 0.7869, 0.8519, 0.3221], ["O", 0.7335, 0.5159, 0.8074], ["O", 0.1426, 0.2308, 0.4904], ["O", 0.0087, 0.5874, 0.212], ["O", 0.0024, 0.9056, 0.9875], ["O", 0.4689, 0.2086, 0.3209], ["Mg", 0.313, 0.8706, 0.799], ["O", 0.6086, 0.0089, 0.7746], ["O", 0.9118, 0.7505, 0.1433], ["P", 0.5095, 0.0548, 0.8309], ["O", 0.0331, 0.9597, 0.7921], ["O", 0.5477, 0.8335, 0.0556], ["O", 0.4552, 0.6833, 0.3104], ["P", 0.5463, 0.3762, 0.6172], ["O", 0.7884, 0.6117, 0.6352], ["O", 0.6774, 0.7946, 0.9027], ["P", 0.7037, 0.5776, 0.089], ["O", 0.4418, 0.5543, 0.1529]]}, "run_times": ["r²SCAN and HSE06 on the channel's crystal in our DFT code (8 atoms): 26 s on 16 vCPUs (Intel Xeon).", "melt, quench and vibrations of the glass with PET-MAD, 6 runs (113 atoms): 2,626 to 3,773 s each on 4 vCPUs (AMD EPYC).", "r²SCAN relaxation of the glass in our DFT code, 6 runs (113 atoms): 287 to 612 s each on 16 vCPUs (AMD EPYC, Intel Xeon).", "levels of the glass in our DFT code, once with HSE06 and twice with dielectric-dependent PBE0, 6 runs (113 atoms): 266 to 525 s each on 16 vCPUs (AMD EPYC).", "melt and quench of the insulator on the channel with PET-MAD, 10 runs (226 atoms): 773 to 1,288 s each on 16 vCPUs (AMD EPYC, Intel Xeon).", "r²SCAN relaxation of the stack in our DFT code, 10 runs (226 atoms): 145 to 548 s each on 16 vCPUs (AMD EPYC, Intel Xeon)."]}